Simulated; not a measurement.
{"formula": "Mg2AlO2(BO3)", "space_group": "Pbam", "property": "band gap under pressure", "method": {"name": "r²SCAN, from cells of slightly less and more volume with the shape and atoms relaxed, at 0 K", "program": "dft", "known_error": "In our tests of r²SCAN on nine mostly stiff crystals without moments, the gap's dE/d ln V was on average 1.0 eV from the measured one and its dE/dP 7 meV per GPa, though a soft crystal's error per GPa can be many times that."}, "notes": ["The remaining notes are on the crystal's structure and ground state.", "The gap in r²SCAN is typically 20 to 30% too narrow, by our tests."], "structure": {"cell": {"a": 9.192, "b": 12.071, "c": 2.899}, "sites": [["Mg", "2a", 0, 0, 0], ["Mg", "2d", 0, 0.5, 0.5], ["Mg", "4g", 0.0014, 0.2794, 0], ["Al", "4h", 0.2392, 0.8857, 0.5], ["B", "4h", 0.2316, 0.14, 0.5], ["O", "4g", 0.1149, 0.8573, 0], ["O", "4g", 0.1261, 0.4232, 0], ["O", "4h", 0.12, 0.6418, 0.5], ["O", "4h", 0.1545, 0.0412, 0.5], ["O", "4h", 0.1574, 0.24, 0.5]], "relaxed_in": "r²SCAN", "starting_structure": "a guess, made by putting other elements into another crystal's structure, and relaxing or resizing it with learned potentials"}, "values": {"gap_slope_with_pressure_meV_per_GPa": 48.5, "gap_slope_with_log_volume_eV": -8.77, "least_direct_gap_slope_with_log_volume_eV": -8.68, "hydrostatic_bulk_modulus_GPa": 181}, "ground_state": {"method": "r²SCAN", "program": "dft", "energy_above_hull_meV_per_atom": 3, "band_gap_eV": 6.24, "magnetic_order": "none"}, "notes_on_the_results": {"notes": ["With 2% less and more volume (steps of 0.02 in ln V), and the shape and atoms relaxed, the pressure changes by +3.77 and −3.47 GPa, which is a bulk modulus of 181 GPa. Each 1% of volume changes a by 0.30%, b by 0.31% and c by 0.40%.", "The r²SCAN gap changes by +175 meV when squeezed and by −175 meV when stretched, so dE/d ln V is −8.77 eV and dE/dP is 48.5 meV per GPa.", "The least direct gap changes by +174 meV when squeezed and by −174 meV when stretched, so its dE/d ln V is −8.68 eV and its dE/dP is 48.0 meV per GPa."]}, "run_times": {"this_property": ["r²SCAN relaxation in a fixed cell, 6 runs (36 atoms, 120 k-points): from 17 s (2 steps) to 35 s (5 steps) on 16 vCPUs (AMD EPYC), summing to 2.3 min.", "r²SCAN single point with band energies, 3 runs (36 atoms): from 8 s (28 k-points, bands at 35 k-points) to 10 s (32 k-points, bands at 35 k-points) on 16 vCPUs (AMD EPYC), summing to 28 s.", "Together these used 44 vCPU-minutes."]}}